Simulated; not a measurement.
{"formula": "Co2Ni9Zn", "space_group": "P4/mmm", "property": "Bader charges", "method": {"name": "r²SCAN, with Bader's analysis of the density", "program": "our DFT code", "known_error": "In our tests on over 100 crystals, our DFT code's and VASP's mean charges of an element differed by 0.01 e in the median, and by about 0.3 e at most, in perchlorates, where our DFT code's match a calculation with all the electrons."}, "notes": ["A Bader charge is not an oxidation state: in a salt it's usually smaller, and in an alloy it also counts how the atoms share the space.", "Our own script averages the atoms' charges, and gives any maximum of the density on a bond between two like atoms of a non-metal or metalloid to those atoms.", "Electrons between the atoms, as in an electride, count as an atom's unless the density has a maximum there.", "The remaining notes are on the crystal's structure and ground state.", "r²SCAN puts the magnetic metals Cr, Fe and Co too low in energy beside many of their compounds, so one that has been made can seem unstable, most of all where that element is among its competing phases.", "r²SCAN can give a metal moments that are too large, or that the real one lacks, and can choose the wrong order."], "values": {"mean_charges_e": {"Co": 0.23, "Ni": -0.08, "Zn": 0.3}, "mean_basin_volumes_Å3": {"Co": 10.3, "Ni": 10.9, "Zn": 10.4}}, "structure": {"cell": {"a": 3.488, "c": 10.589}, "sites": [["Co", "2g", 0, 0, 0.3319], ["Ni", "1c", 0.5, 0.5, 0], ["Ni", "2e", 0, 0.5, 0.5], ["Ni", "2h", 0.5, 0.5, 0.3355], ["Ni", "4i", 0, 0.5, 0.1708], ["Zn", "1a", 0, 0, 0]], "relaxed_in": "r²SCAN", "starting_structure": "a calculated one from the Alexandria database"}, "ground_state": {"method": "r²SCAN", "program": "our DFT code", "energy_above_hull_meV_per_atom": 12, "magnetic_order": "ferromagnetic"}, "run_times": {"this_property": ["Our DFT code, r²SCAN single point with Bader charges (12 atoms, 726 k-points, spin-polarised): 54 s on 16 vCPUs (AMD EPYC)."]}}